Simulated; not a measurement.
{"reaction": "[PtCl(OH)₅]²⁻ + 2 H⁺ + 2 e⁻ ⇌ [PtCl(OH)₃]²⁻ + 2 H₂O", "what": "Reduction of Pt(IV) with 1 × chloride, at a net charge of −2, to Pt(II), with a proton for each electron", "ligand": {"name": "chloride", "as_a_neutral_molecule": "HCl", "SMILES_without_its_movable_protons,_and_with_its_donors_numbered": "[Cl-:1]"}, "about": "An equilibrium in water at 25 °C and infinite dilution, of the sort that decides what wet etches, cleans and polishes dissolve and keep in solution. A complex here has one central atom, and is given in its lowest form found, with whatever number of bound waters that has. Ions and ligands are crossed to fill series, so many of these species would really precipitate, polymerise or react further, or form too slowly to be seen, and none of that is considered.", "series": ["Reduction of M(IV) with 1 × chloride, at a net charge of −2, to M(II), with a proton for each electron", "Reduction of Pt(IV) with 1 × L, at a net charge of −2, to Pt(II), with a proton for each electron", "Reduction of Pt(IV) with n × chloride, at a net charge of −2, to Pt(II), with a proton for each electron", "Reduction of Pt(IV) with 1 × chloride, at a net charge of q, to Pt(II), with a proton for each electron"], "method": {"solvent": "There are two models of the water, both inside a continuum. The fuller one gives each solute 12 explicit outer waters, beyond any that are bound to its centre. The other has no outer waters. The continuum has no hydrogen bonds, and hydrates small or highly charged ions too weakly, so without outer waters a reaction that neutralises charge is often too favourable by many powers of ten.", "structures": "The learned potential OrbMol-v2, with a cheap continuum and corrections from DFT, searched the number of bound waters, the donors, the protons' places, the shape and the conformation. The lowest forms were then relaxed in B3LYP-D4 by PySCF, in C-PCM water with SMD's radii, with def2-SVP on H to F, def2-TZVP on heavier atoms (less the main groups' f functions), and diffuse functions on N, chalcogens and halogens. They were ranked by their free energy in ωB97M-V, the main method, less 8 kJ/mol for each bound water, which is our estimate of its gain from outer waters. The lowest was given outer waters, as were any close second and any likely form with one or two more bound waters, which may last only among outer ones. The lowest of those was then taken, by that method and the potential's vibrations, or by DFT's own where those were in doubt. It's used in every method. The model with no outer waters uses the form from which that cluster was begun, which needn't be its own lowest. Except under its clusters, a species is described below as it is with no outer waters.", "outer_waters": "The learned potential searched about 250 arrangements of the outer waters on that form, and B3LYP-D4 relaxed the whole of the likeliest cluster in which the solute keeps its protons and ligands. Its vibrations are from one-sided differences of DFT's forces, less the potential's estimate of their anharmonic error. A solute X has the chemical potential of X(H₂O)₁₂, less that of (H₂O)₁₂ at a twelfth of the liquid's concentration. One minimum so stands for the liquid's many arrangements. Bound waters may come off as it relaxes, which leaves more than 12 outer ones, and those further ones are subtracted at water's own chemical potential. The solute's conformation isn't searched again among the waters, so it may keep an inner hydrogen bond that they would really open. A free ligand, or an ion with only water's ligands, usually has the mean of two or three independent searches. Any CCSD(T) value with outer waters is ωB97M-V's, plus what CCSD(T) changes in the reaction without them, in which each proton is for this counted as H₃O⁺ less H₂O. There is none if a species has another form among the waters.", "free_energies": "All methods share the terms for nuclear motion: a rigid rotor with B3LYP-D4's unscaled harmonic vibrations, from differences of its forces, with Grimme's free-rotor entropy for modes under about 100 cm⁻¹. Small imaginary wavenumbers, which waters' nearly free turns often give, count as real. The terms include the spin's multiplicity and the symmetry number, which for a complex and its clusters is that of its donors on the nearest ideal polyhedron, halved if it's chiral and its ligand isn't. A linear complex has the whole molecule's, if that is larger. Other forms, conformers and orbital degeneracy aren't counted. Solutes are at 1 mol/L, and water is the pure liquid.", "stand_ins": "So it searched again, with a closed-shell element standing in for the centre, for the forms and outer waters of [PtCl(OH)₅]²⁻, and for the forms and outer waters of [PtCl(OH)₃]²⁻. DFT relaxed both results with the real element, and the second was taken if it was clearly lower or a new form.", "energies": "Final energies are single points by PySCF, in the def2-TZVPD basis with density fitting, in SMD's continuum of water at 25 °C, with SMD18's radii for Br and I and at least 2 Å for each metal. Elements past Kr have def2's scalar-relativistic core potentials, and there is no other relativity, no spin–orbit coupling and no counterpoise correction. The second continuum is C-PCM, with 1.2 times the van der Waals radii (1.32 Å for H, and at least 2.4 Å for metals) and no surface tensions. The values in a vacuum are on the same structures. There most ions with two or more negative charges don't bind their last electrons, which only the basis holds in. CCSD(T) is a composite estimate of its basis limit in a vacuum, with ωB97M-V's solvation energy added: Hartree–Fock in quadruple zeta, MP2's correlation extrapolated from triple and quadruple zeta (both by PySCF), and Psi4's DLPNO-CCSD(T) less its local MP2 in triple zeta, with its normal cut-offs, but for a tight one on pairs and looser ones on triples. The bases are jun-cc-pV(n+d)Z for H, B to F and Al to Cl, cc-pwCVnZ for the d block, and aug-cc-pwCVnZ less its highest diffuse shell for the heavier p block, with core potentials from Cu on. The d block's outer cores and the heavier p block's d shells are correlated, and other cores are frozen. On 14 small reactions of ours, the local approximation was 0.014 eV (0.6% of their mean size) from canonical CCSD(T) on average, and at most 0.04 eV (3%), and bound every complex a little too weakly.", "water": "With outer waters, a water molecule's chemical potential is the step from (H₂O)₁₂ to (H₂O)₁₃, by the means of about 16 searches of each. Without them, it's that of one molecule in the continuum, at 55.34 mol/L.", "electrons": "The electron is at the standard hydrogen electrode, with H₂ gas at 1 bar calculated in the same method.", "properties": "Charges, spins and Wiberg's bond orders are of ωB97M-V's orbitals in SMD, in intrinsic atomic orbitals that are built on the free atoms' Hartree–Fock orbitals. The frontier levels are that calculation's too, where the lowest empty one is often a diffuse state, and the dipole is about the centre of mass.", "tests": "Of 464 species that were searched again with twice the starts, 13 came out over 14 kJ/mol lower with outer waters, which is 2.5 powers of ten in a constant, and 13 as much higher. The largest fall was 25 kJ/mol. Of 925 searches of outer waters on ions that had several, 1 ended over 25 kJ/mol above their middle one, or the lower of two. Such a stray is left out, but wouldn't be noticed in a complex with a ligand, which nearly always has only one. In 189 reactions with no outer waters, ωB97M-V/def2-QZVPPD was 2.9 kJ/mol from the main method on average (4.2% of their free energies' mean size). In 189 reactions with no outer waters, ωB97M-V by Psi4 was 0.9 kJ/mol from the main method on average (1.3% of their free energies' mean size).", "runs": "The runs below include those on rival forms, whose warnings needn't apply to the forms that are used."}, "results": [{"model": "with 12 outer waters", "equation": "[PtCl(OH)₅]²⁻ + 2 H⁺ + 2 e⁻ ⇌ [PtCl(OH)₃]²⁻ + 2 H₂O", "known_error": "Against 76 potentials that were measured, or follow from measured constants, ωB97M-V's values with 12 outer waters were 0.20 V off on average (34% of their mean size), with a mean error of +0.12. The other methods' average misses were: PBE0-D3(BJ) 0.19, r²SCAN-D4 0.31, CCSD(T) 0.08 (on 12). Between like-charged cases that differ only in the ion or the ligand, the 104 changes were off by 35% of their measured mean size, and 96% of the 83 of 0.2 V or more had the right sign. Within one oxidation state, the 46 changes were off by 14% of their measured mean size, and 100% of the 35 of 0.2 V or more had the right sign. The check of ωB97M-V, whose marks were 0.3 V, 50% and 85%, was passed. For the 2 with this case's charges, the mean error was −0.12. For the 6 with this ligand, the mean error was +0.02, with a standard deviation of 0.19. Too few have this ion to give an error for those.", "scatter": "Independent searches of one solute's outer waters scatter by about 6 kJ/mol, which here is a standard deviation of about 0.04 in the value.", "standard potential against the hydrogen electrode, in V": {"ωB97M-V": 0.9, "PBE0-D3(BJ)": 0.89, "r²SCAN-D4": 0.62, "CCSD(T)": 0.87}, "agreement": "The 4 methods agree in sign, and span 0.28, or 31% of ωB97M-V's value. They share the structures and the model of the water, whose errors aren't in that spread."}, {"model": "with no outer waters", "equation": "[PtCl(OH)₅]²⁻ + 2 H⁺ + 2 e⁻ ⇌ [PtCl(OH)₃]²⁻ + 2 H₂O", "known_error": "Against 76 potentials that were measured, or follow from measured constants, ωB97M-V's values with no outer waters were 0.47 V off on average (83% of their mean size), with a mean error of +0.43. The other methods' average misses were: PBE0-D3(BJ) 0.36, r²SCAN-D4 0.27, LC-ωPBE-D3(BJ) 0.44, CCSD(T) 0.29 (on 12). Between like-charged cases that differ only in the ion or the ligand, the 104 changes were off by 29% of their measured mean size, and 99% of the 83 of 0.2 V or more had the right sign. Within one oxidation state, the 46 changes were off by 18% of their measured mean size, and 100% of the 35 of 0.2 V or more had the right sign. The check of ωB97M-V, whose marks were 0.3 V, 50% and 85%, was missed. For the 2 with this case's charges, the mean error was −0.19. For the 6 with this ligand, the mean error was +0.51, with a standard deviation of 0.38. Too few have this ion to give an error for those.", "standard potential against the hydrogen electrode, in V": {"ωB97M-V": 0.95, "PBE0-D3(BJ)": 0.91, "r²SCAN-D4": 0.65, "LC-ωPBE-D3(BJ)": 0.93, "CCSD(T)": 0.92}, "agreement": "The 5 methods agree in sign, and span 0.30, or 32% of ωB97M-V's value. They share the structures and the model of the water, whose errors aren't in that spread.", "in_another_continuum": {"ωB97M-V in C-PCM": 0.93}}], "change_per_unit_of_pH_V": -0.059, "free_energy's_parts_kJ_per_mol, with H₂ as the reductant": {"ωB97M-V energy in a vacuum": -110.2, "ωB97M-V SMD solvation": -63.5, "B3LYP-D4 nuclear motion, with spin and symmetry": -9.2, "total with no outer waters": -182.9, "ωB97M-V change to the model with outer waters": 10.1, "total with 12 outer waters": -172.9}, "second_search": {"about": "The species were searched again, with twice the starts and other random numbers, and their outer waters once more. The record's other values are the first search's.", "equation": "[PtCl(OH)₅]²⁻ + 2 H⁺ + 2 e⁻ ⇌ [PtCl(OH)₃]²⁻ + 2 H₂O", "ωB97M-V's standard potential against the hydrogen electrode, in V": {"with 12 outer waters": 0.97, "with no outer waters": 0.98}, "ωB97M-V_free_energy_above_the_first_search's_form_with_no_outer_waters_kJ_per_mol": {"[PtCl(OH)₅]²⁻": 3.8, "[PtCl(OH)₃]²⁻": -2.9}}, "species": [{"species": "[PtCl(OH)₅]²⁻", "spin": "singlet", "spins_tried": ["singlet"], "coordination_number": 6, "shape": "octahedral", "opposite_each_other": ["Cl and OH", "OH and OH", "OH and OH"], "bonds_to_the_centre": [{"donor": "Cl", "B3LYP-D4_lengths_Å": [2.386], "ωB97M-V_bond_orders": [0.43]}, {"donor": "OH", "B3LYP-D4_lengths_Å": [2.008, 2.025, 2.028, 2.029, 2.03], "ωB97M-V_bond_orders": [0.49, 0.45, 0.45, 0.45, 0.45]}], "ωB97M-V_charges_e": {"Pt": 1.64, "Cl": -0.61, "OH, on average": -0.61}, "most_positive_proton": {"on": "O", "ωB97M-V_charge_e": 0.373, "B3LYP-D4_bond_length_Å": 0.971}, "ωB97M-V_levels_eV": {"highest filled": -9.196, "lowest empty": 0.644}, "ωB97M-V_dipole_D": 1.75, "ωB97M-V_SMD_solvation_energy_kJ_per_mol": -880.3, "CCSD_T1_diagnostic": 0.0189, "B3LYP-D4_zero_point_energy_kJ_per_mol": 175.9, "symmetry_number": 4, "searched": {"relaxations by the learned potential": 528, "constitutions ranked by DFT": 10, "forms that DFT began to relax": 10}, "B3LYP-D4_harmonic_wavenumbers_cm⁻¹": "122 151 168 186 198 209 214 224 230 233 246 260 262 295 299 499 506 535 537 542 919 923 933 940 951 3751 3761 3769 3772 3774", "B3LYP-D4_atoms_Å": "Pt 0.000 0.000 0.000; Cl 2.371 0.006 -0.265; O -0.251 -0.912 -1.795; O -1.984 -0.056 0.303; O 0.196 0.971 1.769; O 0.105 -1.815 0.901; O -0.251 1.778 -0.936; H 1.050 -2.020 0.977; H -0.099 -1.853 -1.618; H -0.061 2.444 -0.258; H -0.712 1.013 2.109; H -2.311 0.727 -0.170", "its_clusters_with_outer_waters": [{"hydrogen_bonds_given_to_the_outer_waters": 4, "hydrogen_bonds_taken_from_them": 11, "ωB97M-V_charge_on_them_e": -0.77, "B3LYP-D4_bonds_to_the_centre_Å": {"Cl": [2.369], "OH": [2.017, 2.023, 2.028, 2.03, 2.031]}, "ωB97M-V_chemical_potential_less_that_with_no_outer_waters_kJ_per_mol": -36.0}], "the_first_cluster's_B3LYP-D4_atoms_Å": "Pt 0.000 0.000 0.000; Cl 1.898 0.393 -1.362; O -0.915 -1.017 -1.491; O -1.581 -0.355 1.202; O 0.870 1.068 1.493; O 0.780 -1.738 0.703; O -0.879 1.695 -0.685; H 1.744 -1.730 0.555; H -0.861 -1.965 -1.269; H -0.315 2.442 -0.409; H 0.182 1.152 2.173; H -2.295 0.258 0.925; O -0.322 -0.561 -4.056; H -0.470 -0.779 -3.091; H -0.963 -1.109 -4.533; O 0.787 -2.167 3.380; H 0.053 -1.599 3.701; H 0.741 -2.052 2.394; O -1.609 1.861 -3.302; H -1.305 1.831 -2.357; H -1.150 1.097 -3.712; O 0.238 -6.304 0.179; H 0.477 -6.335 1.117; H -0.068 -5.374 0.029; O -2.750 -2.773 1.161; H -2.313 -1.876 1.181; H -2.727 -3.082 2.079; O -0.615 -3.754 -0.312; H -1.441 -3.569 0.192; H 0.019 -3.085 0.073; O 3.760 -1.388 0.650; H 3.499 -0.737 -0.027; H 3.518 -0.952 1.505; O -1.313 -0.368 3.872; H -1.448 -0.327 2.885; H -2.138 -0.731 4.226; O -3.440 1.532 0.081; H -2.514 1.786 -0.176; H -3.677 0.919 -0.648; O -3.403 -0.185 -2.174; H -3.089 0.560 -2.722; H -2.544 -0.572 -1.856; O 1.101 3.552 0.508; H 0.677 4.154 1.137; H 1.092 2.663 0.959; O 2.782 -0.176 2.942; H 2.128 0.337 2.395; H 2.225 -0.911 3.282"}, {"species": "[PtCl(OH)₃]²⁻", "spin": "singlet", "spins_tried": ["singlet"], "coordination_number": 4, "shape": "square planar", "opposite_each_other": ["Cl and OH", "OH and OH"], "bonds_to_the_centre": [{"donor": "Cl", "B3LYP-D4_lengths_Å": [2.369], "ωB97M-V_bond_orders": [0.42]}, {"donor": "OH", "B3LYP-D4_lengths_Å": [2.036, 2.047, 2.05], "ωB97M-V_bond_orders": [0.44, 0.42, 0.42]}], "ωB97M-V_charges_e": {"Pt": 0.72, "Cl": -0.67, "OH, on average": -0.68}, "most_positive_proton": {"on": "O", "ωB97M-V_charge_e": 0.368, "B3LYP-D4_bond_length_Å": 0.969}, "ωB97M-V_levels_eV": {"highest filled": -7.667, "lowest empty": 1.001}, "ωB97M-V_dipole_D": 1.92, "ωB97M-V_SMD_solvation_energy_kJ_per_mol": -882.3, "CCSD_T1_diagnostic": 0.0187, "B3LYP-D4_zero_point_energy_kJ_per_mol": 103.3, "symmetry_number": 2, "searched": {"relaxations by the learned potential": 264, "constitutions ranked by DFT": 5, "forms that DFT began to relax": 12}, "B3LYP-D4_harmonic_wavenumbers_cm⁻¹": "142 150 158 195 201 226 227 246 286 467 495 517 852 870 896 3775 3780 3786", "B3LYP-D4_atoms_Å": "Pt 0.000 0.000 0.000; Cl -1.315 -1.595 1.158; O -0.422 -0.918 -1.780; O 1.129 1.372 -0.995; O 0.476 0.987 1.733; H 1.049 1.720 1.465; H -0.989 -1.675 -1.568; H 1.092 1.132 -1.933", "its_clusters_with_outer_waters": [{"hydrogen_bonds_given_to_the_outer_waters": 0, "hydrogen_bonds_taken_from_them": 7, "ωB97M-V_charge_on_them_e": -0.64, "B3LYP-D4_bonds_to_the_centre_Å": {"Cl": [2.355], "OH": [2.042, 2.046, 2.046]}, "ωB97M-V_chemical_potential_less_that_with_no_outer_waters_kJ_per_mol": -44.0}], "the_first_cluster's_B3LYP-D4_atoms_Å": "Pt 0.000 0.000 0.000; Cl -1.685 -1.055 1.264; O -0.559 -1.028 -1.673; O 1.499 0.881 -1.079; O 0.724 0.988 1.638; H 1.022 1.866 1.355; H -1.428 -1.429 -1.517; H 1.220 0.877 -2.009; O -0.414 3.404 -2.765; H -0.367 2.460 -3.036; H 0.184 3.475 -1.991; O 3.323 -1.079 -0.716; H 2.766 -1.817 -1.056; H 2.734 -0.293 -0.879; O 1.438 -2.900 -1.754; H 1.270 -3.525 -1.012; H 0.681 -2.256 -1.729; O 2.722 -0.776 2.007; H 3.051 -0.955 1.094; H 2.041 -0.055 1.879; O 1.120 -4.610 0.431; H 0.302 -5.130 0.420; H 0.998 -3.959 1.167; O 2.669 -0.757 4.830; H 2.876 -0.811 3.874; H 2.200 -1.601 5.020; O 1.319 3.433 -0.492; H 2.175 3.860 -0.642; H 1.466 2.459 -0.702; O 0.825 -2.722 2.396; H 1.543 -2.052 2.247; H 0.006 -2.251 2.134; O 0.322 0.747 4.257; H 1.129 0.255 4.526; H 0.412 0.842 3.267; O 0.340 3.240 5.359; H 1.206 3.620 5.150; H 0.361 2.333 4.954; O -0.438 0.735 -3.628; H -0.525 0.022 -2.922; H 0.218 0.399 -4.257; O 1.109 -3.065 5.097; H 0.942 -3.027 4.122; H 1.575 -3.902 5.241"}], "run_times": ["a search by a learned potential (OrbMol-v2, with a cheap continuum), with single points by B3LYP-D4 in C-PCM water in PySCF, 2 runs (3 to 15 atoms): 18 to 65 s each on 8 vCPUs (AMD EPYC, Intel Xeon).", "relaxation of the likeliest forms by B3LYP-D4 in C-PCM water, in PySCF, 6 runs (11 to 15 atoms): 140 to 349 s each on 8 vCPUs (AMD EPYC, Intel Xeon).", "a search by a learned potential (OrbMol-v2, with a cheap continuum), with single points and forces by B3LYP-D4 in C-PCM water in PySCF, 2 runs (11 to 15 atoms): 99 to 111 s each on 8 vCPUs (AMD EPYC, Intel Xeon).", "a search by a learned potential (OrbMol-v2, with a cheap continuum and a closed-shell stand-in for the centre), with single points and forces by B3LYP-D4 in C-PCM water in PySCF, 3 runs (8 to 12 atoms): 77 to 141 s each on 8 vCPUs (AMD EPYC, Intel Xeon).", "relaxation of the likeliest forms by B3LYP-D4 in C-PCM water, in PySCF, 3 runs (3 to 8 atoms): 17 to 256 s each on 4 vCPUs (AMD EPYC).", "vibrations by B3LYP-D4 in C-PCM water, in PySCF, 4 runs (2 to 8 atoms): 5 to 142 s each on 4 vCPUs (AMD EPYC).", "def2-TZVPD single points in PySCF, in four functionals in SMD water, and in ωB97M-V also in C-PCM and a vacuum, 15 runs (2 to 12 atoms): 5 to 336 s each on 4 vCPUs (AMD EPYC, Intel Xeon).", "vibrations by B3LYP-D4 in C-PCM water, in PySCF, 2 runs (12 atoms): 118 to 121 s each on 16 vCPUs (AMD EPYC, Intel Xeon).", "a search of outer waters by a learned potential (OrbMol-v2, with a cheap continuum), 4 runs (44 to 48 atoms): 627 to 1,093 s each on 32 vCPUs (AMD EPYC, Intel Xeon).", "relaxation with outer waters by B3LYP-D4 in C-PCM water, in PySCF, 8 runs (44 to 48 atoms): 461 to 1,208 s each on 16 vCPUs (AMD EPYC, Intel Xeon).", "a search of outer waters by a learned potential (OrbMol-v2, with a cheap continuum), with a closed-shell stand-in for the centre, 4 runs (44 to 48 atoms): 774 to 1,286 s each on 32 vCPUs (AMD EPYC, Intel Xeon).", "vibrations with outer waters by B3LYP-D4 in C-PCM water, in PySCF, 6 runs (44 to 48 atoms): 1,218 to 1,922 s each on 32 vCPUs (AMD EPYC).", "def2-TZVPD single points in PySCF, in three functionals in SMD water, 4 runs (44 to 48 atoms): 657 to 1,245 s each on 16 vCPUs (AMD EPYC).", "a search by a learned potential (OrbMol-v2, with a cheap continuum), with single points and forces by B3LYP-D4 in C-PCM water in PySCF, 2 runs (11 to 15 atoms): 79 to 126 s each on 16 vCPUs (AMD EPYC, Intel Xeon).", "a search by a learned potential (OrbMol-v2, with a cheap continuum and a closed-shell stand-in for the centre), with single points and forces by B3LYP-D4 in C-PCM water in PySCF, 2 runs (8 to 12 atoms): 76 to 165 s each on 16 vCPUs (AMD EPYC).", "relaxation by B3LYP-D4 in C-PCM water, in PySCF (2 atoms): 17 s on 4 vCPUs (AMD EPYC)."]}